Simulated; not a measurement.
{"molecule": "ZnEt(nPr)", "what": "The cross section and rate for the ionisation of ethyl(propyl)zinc by electrons, with its polarisability, in the gas", "formula": "C5H12Zn", "ligands": {"Et": "ethyl", "nPr": "propyl"}, "about": "Each species is calculated as one molecule in vacuum, in its lowest form found. Molecules are chosen to fill series, and some have never been made.", "series": ["The ions of ZnEtX, in the gas"], "method": {"structure": "The lowest form found of the neutral, a singlet, from starts that the learned potential OrbMol-v2 proposed. It was relaxed in ωB97X-D3(BJ), in PySCF.", "cross_section": "The binary-encounter-Bethe (BEB) model of Kim and Rudd (Phys. Rev. A 50, 3954), a formula with no fitted constant, on the binding and kinetic energies of Hartree–Fock orbitals from PySCF 2.15.1. Those are in def2-TZVP. The level with the largest share (100%) of the orbital that ωB97X-D3(BJ)'s ion lacks is moved to ωB97M-V's vertical ionisation energy, as is any that lies above that, and the others keep Hartree–Fock's energies, which are often too deep. The rates depend strongly on those levels, so they're rougher than the peak. It's the total over all the ions that a collision gives, but leaves out excitation followed by autoionisation. Orbitals of like energies are listed together. Atoms beyond Ne have that basis uncontracted, and SBKJC core potentials, after Huo and Kim (Chem. Phys. Lett. 319, 576). Ionisation from those cores is left out.", "on_G₀W₀'s_levels": "The same sum, on ωB97X-D3(BJ)'s orbitals in that basis, with their binding energies from PySCF's G₀W₀ (density-fitted, by analytic continuation), and with no level moved. Each estimates a band of the photoelectron spectrum, without spin–orbit coupling, though beyond about 20 eV a real band often breaks up into satellites. Levels that DFT puts deeper than 40 eV only keep DFT's energies, and are marked so. A level's make-up is Löwdin's, in the free atoms' orbitals.", "dipole_and_polarisability": "ωB97M-V without its VV10 term, in PySCF, with all electrons in x2c-TZVPPall and diffuse functions. The polarisability is the electronic part alone, from the dipole in small static fields."}, "checks_against_measurements": ["On 13 measured peak cross sections of main-group molecules (etchants, CO2 and halides of Si, Ga, Ge and Sn), BEB on Hartree–Fock's levels is off by a mean of 1.54 Å² (20.6%), and it misses the limits that were set beforehand (20% in values, 50% in their differences, and 85% of those with the right sign). Its mean signed error is -9.8%, and its largest is 3.71 Å². Its differences between related molecules are 38% off, and 10 of the 11 that are clearly not zero have the right sign. On those 13, BEB on G₀W₀'s levels is off by 22.7%, and misses the limits too. On 7 more (alcohols, oxides of nitrogen and C2H2), which are too few to judge, the two are off by 12.5% and 20.6%, or 16.1% and 19.5% with a rough value for SiMe4.", "The rates, and the cross sections away from the peak, aren't checked.", "On 240 measured photoelectron bands up to 20 eV, of 50 small closed-shell molecules with no metal (matched in order), G₀W₀ is off by a mean of 0.24 eV (1.6%) and at most 1.0 eV, which passes the limit of 3% that was set beforehand. On 58 measured first bands of closed shells, many with heavy atoms, G₀W₀ is off by a mean of 0.15 eV (1.3%) and at most 0.5 eV, which passes the limit of 3% that was set beforehand. Radicals' aren't checked.", "On 16 measured polarisabilities (of hydrides, halides, three metallocenes and OsO4), ωB97M-V is off by a mean of 0.31 Å³ (3.6%), which passes the limit of 6% that was set beforehand, as do its trends. It had no case like this one, so this counts as unchecked."], "vertical_ionisation_energy_eV": {"ωB97M-V": 8.64, "PBE0-D3(BJ)": 8.34, "r²SCAN-D4": 8.22, "B2GP-PLYP-D3(BJ)": 8.53, "CCSD(T)": 8.65}, "Hartree–Fock_orbitals_[binding_eV,kinetic_eV,electrons]": [[9.1, 32.6, 2, "moved to the ionisation energy"], [10.9, 32.4, 2], [12.7, 29.5, 4], [12.7, 34.8, 2], [13.3, 33.2, 2], [13.5, 29.9, 2], [14.5, 29.4, 2], [15.1, 27.9, 2], [15.8, 26.9, 4], [16.5, 25.1, 2], [20.2, 213.0, 2], [20.9, 259.7, 2], [21.1, 299.1, 6], [21.4, 94.7, 2], [22.3, 73.0, 2], [24.6, 39.7, 2], [27.0, 35.6, 2], [28.3, 34.8, 2], [105.6, 151.2, 6], [157.9, 79.3, 2], [304.9, 436.0, 10]], "BEB_cross_section_Å²": {"10 eV": 0.256, "12 eV": 0.742, "15 eV": 2.3, "20 eV": 5.98, "30 eV": 11.3, "50 eV": 15.8, "70 eV": 16.7, "100 eV": 16.4, "200 eV": 13.2, "500 eV": 8.04, "1000 eV": 4.99}, "its_peak": {"eV": 76, "Å²": 16.8}, "BEB_rate_coefficient_for_Maxwellian_electrons_m³_per_s": {"kT = 2 eV": {"value": 4.5e-16, "with_the_methods'_highest_and_lowest_ionisation_energies": [4.5e-16, 5.5e-16]}, "kT = 3 eV": {"value": 3.4e-15, "with_the_methods'_highest_and_lowest_ionisation_energies": [3.4e-15, 3.8e-15]}, "kT = 5 eV": {"value": 2.2e-14, "with_the_methods'_highest_and_lowest_ionisation_energies": [2.2e-14, 2.3e-14]}, "kT = 10 eV": {"value": 1.1e-13, "with_the_methods'_highest_and_lowest_ionisation_energies": [1.1e-13, 1.2e-13]}}, "on_G₀W₀'s_levels": {"G₀W₀_levels_[binding_eV,kinetic_eV,electrons,make-up]": [[8.8, 33.8, 2, "80% C 2p"], [10.6, 37.0, 2, "50% C 2p, 29% Zn 4s"], [11.9, 34.0, 2, "54% C 2p, 42% H 1s"], [11.9, 38.0, 2, "73% C 2p, 23% H 1s"], [12.2, 30.5, 2, "51% C 2p, 47% H 1s"], [12.7, 35.7, 4, "68% C 2p, 27% H 1s"], [13.6, 35.5, 2, "66% C 2p, 29% H 1s"], [14.2, 39.7, 2, "62% C 2p, 28% H 1s"], [14.8, 41.0, 4, "62% C 2p, 28% H 1s"], [15.4, 43.9, 2, "61% C 2p, 27% H 1s"], [16.3, 256.7, 4, "84% Zn 3d"], [16.5, 292.5, 6, "96% Zn 3d"], [19.1, 38.2, 2, "35% H 1s, 33% C 2s"], [19.8, 41.5, 2, "38% C 2s, 35% H 1s"], [21.7, 37.5, 2, "49% C 2s, 30% H 1s"], [23.6, 35.7, 2, "61% C 2s, 30% H 1s"], [24.6, 35.4, 2, "64% C 2s, 26% H 1s"], [90.0, 150.6, 6, "100% Zn 3p", "DFT's"], [137.3, 78.8, 2, "99% Zn 3s", "DFT's"], [279.0, 435.6, 10, "99% C 1s", "DFT's"]], "BEB_cross_section_Å²": {"10 eV": 0.218, "12 eV": 0.736, "15 eV": 2.71, "20 eV": 6.7, "30 eV": 12.5, "50 eV": 17.2, "70 eV": 18.3, "100 eV": 17.9, "200 eV": 14.6, "500 eV": 8.92, "1000 eV": 5.54}, "its_peak": {"eV": 76, "Å²": 18.3}, "BEB_rate_coefficient_for_Maxwellian_electrons_m³_per_s": {"kT = 2 eV": 4.9e-16, "kT = 3 eV": 3.8e-15, "kT = 5 eV": 2.4e-14, "kT = 10 eV": 1.3e-13}, "agreement": "Its first level, at 8.77 eV, is 1% above ωB97M-V's vertical ionisation energy. Its peak is 9% above that on Hartree–Fock's levels, and its rate at kT = 3 eV is 11% above theirs."}, "in_ωB97M-V": {"dipole_moment_D": 0.27, "mean_polarisability_Å³": 13.4}, "atoms_in_ωB97X-D3(BJ)_Å": "Zn 0.000 0.000 0.000; C -1.341 1.883 -1.815; C -1.613 0.833 -0.724; H -0.718 2.713 -1.440; H -0.807 1.451 -2.678; H -2.271 2.332 -2.206; H -2.273 0.041 -1.124; H -2.181 1.293 0.105; C 3.071 0.424 -1.041; C 2.894 0.057 0.433; C 1.645 -0.802 0.692; H 3.994 1.001 -1.217; H 2.227 1.038 -1.407; H 3.115 -0.480 -1.671; H 3.803 -0.469 0.780; H 2.843 0.985 1.031; H 1.537 -1.006 1.772; H 1.774 -1.793 0.216", "run_times": ["ωB97X-D3(BJ) relaxations of a neutral species, with its vibrations, and its single points in four functionals and with spin–orbit coupling, and its ions at that structure, its Hartree–Fock orbitals and its dipole in small fields, in PySCF (18 atoms): 566 s on 8 vCPUs (AMD EPYC).", "ωB97X-D3(BJ) single points of a neutral and its cation, with the neutral's Hartree–Fock orbitals and G0W0 levels, in PySCF (18 atoms): 108 s on 4 vCPUs (AMD EPYC)."]}